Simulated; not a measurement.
{"formula": "PdSO4", "space_group": "C2/c", "property": "point defect", "of": {"defect": "C on O's site", "site": ["O", "8f", 0.1682, 0.0577, 0.7856]}, "method": {"name": "r²SCAN supercell at one k-point, searched from several starting structures in PBEsol, corrected for its size, and set against HSE06's band edges", "program": "VASP 6.6.1, with our DFT code for the band edges and the permittivity, our DFT code for the search for higher spins, and pydefect 0.10.1 for the correction", "known_error": "Twenty-four acceptors' levels were 0.26 eV from measured ones on average, and mostly too deep; formation energies were 0.5 eV off for Schottky and Frenkel pairs, nearly all in halides, and a like calculation of neutral oxygen vacancies was 0.8 eV off."}, "notes": ["O₂ is taken as no richer than at 1000 K and 1 bar, and all else is at 0 K.", "The remaining notes are on the crystal's structure and ground state.", "In our tests on compounds of Rh, Ir, Pd, Pt or Au with oxygen or a halogen, the gap in r²SCAN was typically 30 to 50% narrower than HSE06's, which may itself be too wide."], "caution": "Some of these results are doubtful; see the notes after them.", "structure": {"cell": {"a": 7.471, "b": 6.02, "c": 7.691, "beta": 99.67}, "sites": [["Pd", "4c", 0.25, 0.25, 0], ["S", "4e", 0, 0.0779, 0.25], ["O", "8f", 0.0135, 0.2173, 0.0932], ["O", "8f", 0.1682, 0.0577, 0.7856]], "relaxed_in": "r²SCAN", "starting_structure": "a calculated one from the Materials Project"}, "values": {"host_band_gap_eV": 3.15, "stable_charges": null, "transition_levels": [{"charges": "+2/+1", "above_valence_band_eV": null, "below_conduction_band_eV": null}, {"charges": "+1/0", "above_valence_band_eV": null, "below_conduction_band_eV": null}], "formation_energy_with_fermi_level_at_valence_band_top_eV": {"+2": null, "+1": null, "0": 4.11}, "formation_energy_with_fermi_level_in_mid_gap_eV": 4.11, "growth_for_these_energies": {"favours_the_defect": "most", "chemical_potentials_from_elements_at_0_K_eV": {"C": -1.38, "O": -1.36}, "in_equilibrium_with": ["solid CO₂ from the Materials Project", "solid PdS from the Materials Project"]}, "unpaired_electrons": {"+2": 0, "+1": 1, "0": 0}}, "ground_state": {"method": "r²SCAN", "program": "our DFT code", "energy_above_hull_meV_per_atom": 9, "magnetic_order": "none"}, "notes_on_the_results": {"notes": ["Charges from +2 to −2 were calculated, in a supercell of 48 atoms whose images lie 9.6 Å apart. There, at one mean-value k-point, away from Γ, VASP relaxed 17 defect structures with PBEsol, and then, with r²SCAN, the best at each charge that the defect held. A relaxation stops, often at its first step in the second functional, once it is predicted to gain under 4 meV more in the first or 8 meV in the second, and that gain is counted. One that runs out of steps may have up to 50 meV left. The size correction (after Kumagai and Oba) uses a static permittivity of 5.1 to 6.4 by axis. Of two sites it is on the one that is lowest at a charge of −2, by 0.01 eV in PBEsol. Its other charges were started only there, and on another site its levels may differ.", "Aligned by the mean electrostatic potential, HSE06's valence-band top lies 1.03 eV below r²SCAN's, and its conduction-band bottom 0.70 eV above r²SCAN's, whose gap is 1.43 eV with the supercell's settings. Unless it is said below, a deep level stays put while those edges move, so its depth changes by that edge's shift.", "At a charge of −1, with one unpaired electron and 82% of the atoms' spin on one Pd, it has 1 O at 1.19 Å and 1 Pd at 1.87 Å, where O had 1 S at 1.48 Å and 1 Pd at 2.02 Å (of which 1 S is now 1.93 Å away), and lies 0.6 Å off the site, and one O atom has moved 2.2 Å towards the defect's site. At a charge of 0, it has 1 O at 1.20 Å and 1 Pd at 1.87 Å, where O had 1 S at 1.48 Å and 1 Pd at 2.02 Å (of which 1 S is now 1.96 Å away), and lies 0.4 Å off the site, and one O atom has moved 1.7 Å towards the defect's site. At a charge of +1, with one unpaired electron and 54% of the atoms' spin on two Pd and one S, it has 1 O at 1.18 Å and 1 Pd at 1.86 Å, where O had 1 S at 1.48 Å and 1 Pd at 2.02 Å (of which 1 S is now 2.17 Å away), and lies 0.4 Å off the site, and one O atom has moved 1.8 Å towards the defect's site. At a charge of +2, it has 1 O at 1.15 Å and 1 Pd at 1.82 Å, where O had 1 S at 1.48 Å and 1 Pd at 2.02 Å (of which 1 S is now 2.82 Å away), and lies 0.3 Å off the site, and one O atom has moved 1.8 Å towards the defect's site.", "Where a closed shell's last filled and first empty orbitals lay close in energy and were at least partly localised, our DFT code relaxed it in r²SCAN both without spin and as a triplet. For the charge of +2, where they lay 0.54 eV apart, the triplet puts a hole into the valence band, and so isn't counted as a state of the defect; its total energy is 0.52 eV higher than the closed shell's. No state with opposed spins and no net moment was sought.", "The following capture's numbers are only for information, and aren't settled, since the energy of one of its two charges isn't. At a charge of +1 the defect can capture an electron from the conduction-band bottom, which frees 2.23 eV. The atoms then move, by 2.5 amu^½ Å in mass-weighted distance, and give 0.54 eV to phonons, so the emission peaks at 1.69 eV. Of that relaxation, 0.16 eV is the correction for the cell's size, mostly for the ions' polarisation beyond it. The motion and its forces are only those within the cell. By the forces that set off that motion, the phonons' mean energy is 74 meV. That makes the band 0.47 eV wide at half its height in the cold, and 0.50 eV at 300 K. The classical barrier to capture and the Huang–Rhys factor are too sensitive to the small forces that were left on the initial structure to be given. Any error in HSE06's gap passes into these energies. Stiff modes rule the phonons' mean energy, so a Huang–Rhys factor made from it would be a lower bound. The electron is taken from its band's edge, though by this method it first traps itself in this crystal, by 0.50 eV, which would lower the zero-phonon line by as much. In our tests in GaN, this method's emission peaks were 0.15 to 0.9 eV too low.", "This method gives each carrier all of its band edge's move from r²SCAN to HSE06, or none of it, though a carrier may really take a part. Carriers that several atoms near the defect share are given none, which may leave the calculated state too low at a charge of +2 and +1. So the energy at a charge of +2 or +1 turns on that, and isn't settled. That leaves the list of stable charges and the levels (+2/+1) and (+1/0) unsettled.", "At a charge of −1, but for the move of the conduction-band bottom to HSE06's, electrons are bound hardly more deeply than in the perfect crystal, if at all, and may lie on the host. So that charge isn't counted. Whether a charge more negative than 0 is stable isn't known, since that turns on an energy that this method can't give.", "These numbers aren't settled, and are only for information. The charges that came out stable are +2, +1, 0 and −1. With the Fermi level at the valence-band top, the formation energy came out at 2.81 eV at a charge of +2, 3.18 eV at +1 and 6.49 eV at −1. Counted from the valence-band top, the runs put the level (+2/+1) at 0.37 eV, the level (+1/0) at 0.93 eV and the level (0/−1) at 2.38 eV.", "The size correction reaches 1.6 eV, so the energy at a charge of +2 is less sure. Only the nearest neighbours are listed, so longer bonds may be left out. In such a compound of Pd, HSE06's gap may be too wide as well as too narrow, and the levels' depths err with it. The edges' error also passes into the formation energies of charged states, and of those with a shallow or localised carrier.", "The remaining notes are on the crystal's structure and ground state.", "The crystal lies 9 meV per atom above another structure of this formula, one from OQMD in space group P4_2/m."]}, "run_times": {"this_property": ["Our DFT code, r²SCAN single point (12 atoms, 63 k-points): 6 s on 4 vCPUs (Intel Xeon Platinum 8488C).", "Our DFT code, HSE06 single point (12 atoms, 108 k-points): 41 s on 16 vCPUs (Intel Xeon).", "Our DFT code, r²SCAN single point with band energies (12 atoms, 108 k-points, bands at 4 k-points): 6 s on 4 vCPUs (AMD EPYC 9R45).", "Our DFT code, r²SCAN DFPT Γ-point phonons, permittivity and Born charges with their ground state (12 atoms, 147 k-points, further k-points of its own for the field's response): 6.8 min on 4 vCPUs (AMD EPYC 7R43).", "pydefect, finite-size charge corrections, 18 runs: 2 to 4 s each on 4 vCPUs (AMD EPYC), summing to 47 s.", "Our DFT code, r²SCAN relaxation of a supercell's atoms, to compare its spins, 2 runs (48 atoms, 1 k-point): 33 s (3 steps) and 3.6 min (spin-polarised, 7 steps) on 4 vCPUs (Intel Xeon).", "Its runs, timed or not, include those on the perfect crystal, and any on an element, but not those behind its hull of competing phases."]}}